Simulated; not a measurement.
{"formula": "K2ScPuO6", "space_group": "Fm-3m", "property": "altermagnetism and spin splitting", "method": {"name": "r²SCAN+U (U = 1 eV on Pu)", "program": "dft", "known_error": "Its classing of a given order agreed with a second analysis for all 137 antiferromagnets in our tests, so it is as sure as the calculated order and structure."}, "notes": ["In the calculated order, spins are opposed in half of the Pu–Pu pairs at 5.82 Å and in all at 8.23 Å. The real crystal's pattern can be another.", "The values leave out spin–orbit coupling.", "The remaining notes are on the crystal's structure and ground state.", "The moments on plutonium are the spins alone, without the orbital moment, which opposes the spin and is usually as large or larger. The real moments on plutonium, and their order, may be quite different, or they may vanish.", "With spin–orbit coupling a gap in r²SCAN+U is usually too narrow, so it needn't be nearer the real one than the gap without.", "r²SCAN+U can choose the wrong magnetic order, or give one to a crystal that really has none."], "structure": {"cell": {"a": 8.23}, "sites": [["K", "8c", 0.25, 0.25, 0.25], ["Sc", "4a", 0, 0, 0], ["Pu", "4b", 0.5, 0.5, 0.5], ["O", "24e", 0.2566, 0, 0]], "relaxed_in": "r²SCAN+U (U = 1 eV on Pu)", "starting_structure": "a calculated one from the Alexandria database"}, "values": {"is_altermagnet": false, "largest_spin_moment_within_a_sphere_μB": 1.24}, "ground_state": {"method": "r²SCAN+U", "program": "dft", "energy_above_hull_meV_per_atom": 18, "magnetic_order": "antiferromagnetic"}, "notes_on_the_results": {"notes": ["It isn't an altermagnet, since a translation takes one spin's atoms to the other's, which makes the two spins' bands the same at every k-point. None of the orders that were searched is one."]}}